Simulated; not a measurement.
{"formula": "CdSiSb2", "space_group": "I-42d", "property": "point defect", "of": {"defect": "Sb on Si's site"}, "method": {"name": "r²SCAN+rVV10 supercell at one k-point, searched from several starting structures in PBEsol, corrected for its size, and set against HSE06's band edges", "program": "VASP 6.6.1, with our DFT code for the band edges and the permittivity, and pydefect 0.10.1 for the correction"}, "notes": ["Charges from +1 to −3 were calculated, in a supercell of 48 atoms whose images lie 11.6 Å apart. There, at one mean-value k-point, away from Γ, VASP relaxed 20 defect structures with PBEsol, and then, with r²SCAN+rVV10, the best at each charge that the defect held. A relaxation stops, often at its first step in the second functional, once it is predicted to gain under 4 meV more in the first or 8 meV in the second, and that gain is counted. One that runs out of steps may have up to 50 meV left. The size correction (after Kumagai and Oba) uses a static permittivity of 16.0.", "Only the nearest neighbours are listed, so longer bonds may be left out.", "The remaining notes are on the crystal's structure and ground state.", "Without spin–orbit coupling, a narrow gap in r²SCAN+rVV10 of a compound of Sb, Te, Hg or Tl can be too wide as well as too narrow.", "With spin–orbit coupling a gap in r²SCAN+rVV10 is usually too narrow, so it needn't be nearer the real one than the gap without."], "caution": "Some of these results are doubtful; see the notes after them.", "structure": {"cell": {"a": 6.318, "c": 11.984}, "sites": [["Cd", "4a", 0, 0, 0], ["Si", "4b", 0, 0, 0.5], ["Sb", "8d", 0.2788, 0.25, 0.125]], "relaxed_in": "r²SCAN+rVV10", "starting_structure": "a calculated one from the Alexandria database"}, "values": {"host_band_gap_eV": 0.94, "stable_charges": [1, -1], "further_charges_may_be_stable": true, "transition_levels": [{"charges": "+1/-1", "above_valence_band_eV": 0.75, "below_conduction_band_eV": 0.19}], "formation_energy_with_fermi_level_at_valence_band_top_eV": {"+1": 0.14, "0": 0.92, "-1": 1.64, "-2": 2.92, "-3": 4.2}, "formation_energy_with_fermi_level_in_mid_gap_eV": 0.61, "growth_for_these_energies": {"favours_the_defect": "most", "chemical_potentials_from_elements_at_0_K_eV": {"Sb": 0.0, "Si": 0.0}, "in_equilibrium_with": ["the phases into which the crystal would decompose, in its place", "elemental Sb", "elemental Si"]}, "capture_of_a_carrier": {"charge_before": -1, "captures": "hole", "zero_phonon_line_eV": 0.72, "relaxation_energy_eV": 0.69, "mean_phonon_energy_meV": null, "huang_rhys_factor": null, "classical_barrier_to_nonradiative_capture_eV": null, "emission_peak_if_radiative_eV": null, "emission_width_at_300_K_eV": null}}, "ground_state": {"method": "r²SCAN+rVV10", "program": "our DFT code", "energy_above_hull_meV_per_atom": 79, "magnetic_order": "none"}, "notes_on_the_results": {"notes": ["Aligned by the mean electrostatic potential, HSE06's valence-band top lies 0.16 eV below r²SCAN+rVV10's, and its conduction-band bottom 0.14 eV above r²SCAN+rVV10's, whose gap is 0.64 eV with the supercell's settings. These values leave out spin–orbit coupling, which narrows the ground state's gap by 0.14 eV. Unless it is said below, a deep level stays put while those edges move, so its depth changes by that edge's shift.", "The level (+1/−1) takes more than one electron at once, but there the charge 0 lies 0.03 eV higher, so near that a negative U isn't shown.", "At a charge of +1, it has 4 Sb at 2.83 Å, where Si had 4 Sb at 2.59 Å. At a charge of −1, it has 3 Sb at 2.80 to 2.84 Å and 1 Cd at 3.31 Å, where Si had 4 Sb at 2.59 Å (of which 1 Sb is now 3.82 Å away), and lies 1.7 Å off the site.", "At a charge of −3 it or the atoms near it can rearrange, but the best such structure that was found misses being stable by 0.68 eV where it comes nearest: it has 3 Sb at 2.81 to 3.00 Å and 2 Cd at 3.07 to 3.23 Å, where Si had 4 Sb at 2.59 Å (of which 1 Sb is now 3.69 Å away), and lies 1.7 Å off the site, and one Sb atom has moved 1.0 Å away from the defect's site.", "These energies put the crystal 79 meV per atom above its competing phases of other formulas, so it is taken as level with them, which narrows the chemical potentials' range or fixes them.", "At a charge of −1 the defect can capture a hole from the valence-band top, which frees 0.72 eV. The atoms then rearrange, by 22.4 amu^½ Å in mass-weighted distance, and give 0.69 eV to phonons, so the emission peaks at 0.03 eV. An atom moves by 1.5 Å or more, so that distance is too long if a like site lies nearer. By the forces that set off that motion, the phonons' mean energy is 5 meV, and so the Huang–Rhys factor is 152. That makes the band 0.13 eV wide at half its height in the cold, and 0.44 eV at 300 K. The two states' parabolas cross 0.00 eV up, which is the classical barrier to capture without light. Any error in HSE06's gap passes into these energies. This capture is at the level (0/−1), 0.72 eV above the valence-band top and 0.22 eV below the conduction-band bottom. That isn't among the levels above, since the state at a charge of 0 misses being stable by 0.03 eV where it comes nearest. In that state, with one unpaired electron and 75% of the atoms' spin on five Sb, it has 4 Sb at 2.87 Å, where Si had 4 Sb at 2.59 Å. One pair of parabolas doesn't describe so long a move, so the phonons' energy, the Huang–Rhys factor and the barrier can't be trusted. By these energies so much of what the capture frees goes to phonons that it would hardly give light, so its peak and width are only for information. In our tests in GaN, this method's emission peaks were 0.15 to 0.9 eV too low.", "No growth is in equilibrium with so unstable a crystal. Its own atoms' chemical potentials are on average 0.08 eV higher than those that are used, and one element's may be many times that, which would shift the formation energies, but not the levels."], "on_the_method": {"known_error": "This sort of defect wasn't checked systematically, but donors' levels deeper than 0.1 eV were 0.4 eV from measured ones on average, and anion vacancies' 0.6 eV; formation energies were 0.5 eV off for Schottky and Frenkel pairs, nearly all in halides, and a like calculation of neutral oxygen vacancies was 0.8 eV off."}}, "run_times": {"this_property": ["Our DFT code, r²SCAN single point, 2 runs (8 atoms): 6 s (36 k-points) and 9 s (200 k-points) on 4 vCPUs (AMD EPYC).", "Our DFT code, r²SCAN single point with band energies, 2 runs (8 atoms, 5×5×5 k-mesh): 9 s (bands at 3 k-points) and 19 s (bands at 61 k-points) on 4 vCPUs (AMD EPYC).", "Our DFT code, HSE06 single point with band energies (8 atoms, 75 k-points, bands at 2 k-points): 62 s on 16 vCPUs (AMD EPYC).", "Our DFT code, r²SCAN single point with band energies (8 atoms, 75 k-points, bands at 4 k-points): 15 s on 4 vCPUs (Intel Xeon).", "Our DFT code, r²SCAN DFPT Γ-point phonons, permittivity and Born charges with their ground state (8 atoms, 200 k-points, further k-points of its own for the field's response): 1.9 min on 16 vCPUs (Intel Xeon).", "pydefect, finite-size charge corrections, 22 runs: 2 to 3 s each on 4 vCPUs (AMD EPYC), summing to 53 s.", "Its runs, timed or not, include those on the perfect crystal, and any on an element, but not those behind its hull of competing phases."]}}